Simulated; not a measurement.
{"formula": "Cs2PtH6", "space_group": "Fm-3m", "property": "Seebeck coefficient against doping and temperature", "of": {"carriers": "holes"}, "method": {"name": "Boltzmann equation at a constant relaxation time, on HSE06's bands with spin–orbit coupling, as our own script fitted them to its levels and r²SCAN's", "program": "The DFT code and BoltzTraP2 26.3.1", "known_error": "In our only tests with gaps over 1 eV in r²SCAN, on three oxides and TiCoSb, whose gaps reach 2.2 eV, it fell short of all 14 measured coefficients, typically by a third."}, "notes": ["BoltzTraP2 interpolated the bands from 60 k-points that symmetry leaves distinct, and misses further points near the edges by about 1 meV.", "Each mass is that of one parabolic band with as many holes and the same conductivity or Seebeck coefficient.", "While one sign of carrier conducts, the coefficient depends on how the relaxation time changes with energy, and not on its length. The second set of values has scattering in proportion to the density of states, which in doped crystals missed measurements by more, nearly always falling short, and sometimes had the wrong sign.", "Doping only moves the Fermi level in the static crystal's bands, which is crude at 10²¹ per cm³. Phonon drag and polarons are left out, and whether the crystal can be so doped or so heated isn't calculated.", "The remaining notes are on the crystal's structure and ground state.", "The gap in r²SCAN is typically 20 to 30% too narrow, by our tests.", "With spin–orbit coupling a gap in r²SCAN is usually too narrow, so it needn't be nearer the real one than the gap without."], "caution": "Some of these results are doubtful; see the notes after them.", "structure": {"cell": {"a": 8.978}, "sites": [["Cs", "8c", 0.25, 0.25, 0.25], ["Pt", "4a", 0, 0, 0], ["H", "24e", 0.1828, 0, 0]], "relaxed_in": "r²SCAN", "starting_structure": "a calculated one from the Materials Project"}, "values": {"net_doping_per_cm3": [1e+18, 1e+19, 1e+20, 1e+21], "seebeck_coefficient_microvolt_per_K": {"300 K": [710, 512, 316, 137], "600 K": [785, 587, 389, 194], "900 K": [822, 624, 425, 228]}, "seebeck_coefficient_with_scattering_by_density_of_states_microvolt_per_K": {"300 K": [642, 444, 249, 82], "600 K": [743, 545, 347, 161], "900 K": [800, 602, 404, 213]}, "conductivity_over_relaxation_time_1e18_per_ohm_m_s": {"300 K": [0.0078, 0.078, 0.76, 6.3], "600 K": [0.005, 0.05, 0.49, 4.5], "900 K": [0.0038, 0.038, 0.37, 3.5]}, "fermi_level_below_the_valence_band_top_eV": {"300 K": [-0.15, -0.09, -0.03, 0.04], "600 K": [-0.37, -0.25, -0.13, 0.0], "900 K": [-0.6, -0.43, -0.25, -0.06]}, "conductivity_mass_in_electron_masses": {"300 K": [3.6, 3.6, 3.7, 4.5], "600 K": [5.6, 5.6, 5.7, 6.3], "900 K": [7.5, 7.5, 7.5, 8.1]}, "seebeck_mass_in_electron_masses": {"300 K": [5.4, 5.4, 5.4, 5.4], "600 K": [4.8, 4.8, 4.8, 4.5], "900 K": [4.2, 4.2, 4.2, 4.1]}, "highest_power_factor_over_relaxation_time_1e10_W_per_m_K2_s": {"300 K": 12, "600 K": 17, "900 K": 18}, "doping_at_that_power_factor_per_cm3": {"300 K": 7e+20, "600 K": 1e+21, "900 K": 1e+21}, "seebeck_coefficient_at_that_power_factor_microvolt_per_K": {"300 K": 167, "600 K": 194, "900 K": 228}, "gap_of_these_bands_eV": 4.77}, "ground_state": {"method": "r²SCAN", "program": "dft", "energy_above_hull_meV_per_atom": 0, "magnetic_order": "none"}, "notes_on_the_results": {"notes": ["The bands are r²SCAN's, corrected by a fit to HSE06's own levels at 60 k-points. Near the edges the fit misses a point that is left out of it by about 10 meV, on average.", "The bands have a gap of 4.77 eV, against a gap of 4.12 eV in r²SCAN with spin–orbit coupling.", "Within 0.3 eV of their top, the valence bands have maxima at X (3 valleys) and at X (3 valleys, 0.22 eV lower). Valleys with a barrier of under 15 meV between them count as one.", "The highest power factor is sought among the dopings of 10¹⁷ to 10²¹ per cm³ that give the coefficient the carriers' own sign, and leave the Fermi level within 0.5 eV of the gap. At 600 and 900 K it is still rising at one of those limits."]}, "run_times": {"this_property": ["r²SCAN+SOC single point with band energies, 2 runs (9 atoms, 4×4×4 k-mesh): 8 s (bands at 4 k-points) and 12 s (bands at 16 k-points) on 4 vCPUs (AMD EPYC).", "r²SCAN+SOC single point with band energies, 2 runs (9 atoms, 4×4×4 k-mesh): 5 s (bands at 20 k-points) and 8 s (bands at 44 k-points) on 16 vCPUs (AMD EPYC).", "Gaussian-process model of a hybrid's correction to the bands, 4 runs: 1 to 2 s each on 4 vCPUs (Intel Xeon), summing to 5 s.", "HSE06+SOC single point with band energies, 3 runs (9 atoms, 3×3×3 k-mesh, light settings): from 20 s (bands at 8 k-points) to 37 s (bands at 28 k-points) on 16 vCPUs (AMD EPYC), summing to 87 s.", "BoltzTraP2, band interpolation and Boltzmann transport (9 atoms, 7 bands, 60 irreducible k-points): 5 s on 4 vCPUs (Intel Xeon).", "BoltzTraP2, band interpolation and search for valleys (9 atoms, 7 bands, 60 irreducible k-points): 2 s on 4 vCPUs (Intel Xeon).", "Together these used 29 vCPU-minutes."]}}